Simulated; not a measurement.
{"formula": "PuSnCl5", "space_group": "P2_1/m", "property": "Bader charges", "method": {"name": "r²SCAN+rVV10, with Bader's analysis of the density", "program": "our DFT code", "known_error": "In our tests on over 100 crystals, our DFT code's and VASP's mean charges of an element differed by 0.01 e in the median, and by about 0.3 e at most, in perchlorates, where our DFT code's match a calculation with all the electrons."}, "notes": ["A Bader charge is not an oxidation state: in a salt it's usually smaller, and in an alloy it also counts how the atoms share the space.", "Our own script averages the atoms' charges, and gives any maximum of the density on a bond between two like atoms of a non-metal or metalloid to those atoms.", "The values leave out spin–orbit coupling.", "The remaining notes are on the crystal's structure and ground state.", "A partly filled 5f shell has several states in r²SCAN, and a calculation can end in one that is up to 0.1 eV per atom above the lowest, with another gap and another ranking of the magnetic orders.", "r²SCAN puts the filled 5f levels of plutonium too high and the empty ones too low, so the real gap may be much wider than r²SCAN's, as it was by 1.5 to 2 eV in our tests of three dioxides.", "With spin–orbit coupling a gap in r²SCAN+rVV10 is usually too narrow, so it needn't be nearer the real one than the gap without.", "r²SCAN+rVV10 can choose the wrong magnetic order, or give one to a crystal that really has none."], "caution": "The crystal's structure or ground state is in some doubt; see the notes after the results.", "values": {"mean_charges_e": {"Pu": 2.03, "Sn": 1.35, "Cl": -0.68}, "mean_basin_volumes_Å3": {"Pu": 19.9, "Sn": 22.0, "Cl": 29.3}}, "structure": {"cell": {"a": 7.194, "b": 4.28, "c": 12.416, "beta": 88.66}, "sites": [["Pu", "2e", 0.0647, 0.25, 0.1567], ["Sn", "2e", 0.5704, 0.25, 0.6454], ["Cl", "2e", 0.1502, 0.25, 0.7785], ["Cl", "2e", 0.143, 0.25, 0.3734], ["Cl", "2e", 0.4396, 0.25, 0.1675], ["Cl", "2e", 0.6519, 0.25, 0.4303], ["Cl", "2e", 0.8186, 0.25, 0.9791]], "relaxed_in": "r²SCAN+rVV10", "starting_structure": "a calculated one from the Alexandria database"}, "ground_state": {"method": "r²SCAN+rVV10", "program": "our DFT code", "energy_above_hull_meV_per_atom": 76, "magnetic_order": "ferromagnetic", "kind_of_order_is_decided_in_this_method": false}, "notes_on_the_results": {"notes": ["The remaining notes are on the crystal's structure and ground state.", "The ground state's moments on plutonium are the spins alone, without the orbital moments that spin–orbit coupling brings. The real moments on plutonium, and their order, may be quite different, or they may vanish.", "The magnetic order is undecided, since the lowest states are too close to rank with confidence."]}, "run_times": {"this_property": ["Our DFT code, r²SCAN+rVV10 single point with Bader charges (14 atoms, 112 k-points, spin-polarised): 78 s on 16 vCPUs (Intel Xeon)."]}}